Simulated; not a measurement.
{"fragment": "Co(acac)2", "formula": "CoC10H14O4", "covered_by": "N(CH3)2*, 4 in the cell, or 2.7 a nm²", "abbreviations": {"acac": "acetylacetonate, C5H7O2"}, "face": "CoSi₂(111)", "about": "Part of a network of reactions for the thermal atomic layer deposition of CoSi2 on itself. The slab was cut from the crystal at rev-vdW-DF2's lattice (a = 5.349 Å), and is 10.7 Å thick, with its lowest 50% of atoms held and Si outermost. In rev-vdW-DF2 it had the lowest surface energy of 18 endings of 9 low-index faces that aren't polar, each in its smallest cell, at chemical potentials midway between those of the film's equilibria with its two neighbouring solids. In rev-vdW-DF2's tests of this slab with Cl, CO and an adatom, a finer k-mesh than the energies' moved an energy of adsorption by up to 0.02 eV (1.6%), a wider cell (where the site was the same) by 0.01 eV (1.2%), and more held layers by 0.09 eV (7.5%), where the percentages are of those energies' mean size.", "method": "Plane-wave PAW DFT in our DFT code. rev-vdW-DF2 made the structures and vibrations, from starts that learned potentials proposed, and r²SCAN+rVV10, optB88-vdW and RPBE are single points on those structures. optB88-vdW is close kin to rev-vdW-DF2, so their agreement shows little. RPBE has no dispersion, so it binds large fragments too weakly, to the slab and to each other. A star marks what is adsorbed. Energies are electronic, with no zero-point energy unless they say so. PET-MAD ran with D3 dispersion. The slab is Co48Si96, with its lowest 72 atoms held, in a cell of 1.49 nm² by 30 Å, with a dipole correction. Its k-mesh is 2×2 shifted for structures and 3×3 shifted for energies, which are extrapolated from a Gaussian smearing of 0.2 eV. Each energy had a search for lower electronic states. rev-vdW-DF2's also tested for a magnet, and the other methods have spin only where it found one. In a bond or a structure the slab's atoms are marked (s) and the layer's (l), and z is from the slab's highest atom under the layer alone. Atoms count as bonded within 1.22 times the sum of their covalent radii plus 0.1 Å, and hollows of different stacking aren't told apart. Wavenumbers are with the slab held still, so by the reduced mass the stretch of a bond to one of its atoms is too low, by up to about half where that atom is much the lighter. The layer is held still too, so the stretch of a heavy atom's bond to one of its light atoms can be several times too low. The layer's copies are spectators, and whatever the equation names is added to them. Every structure has that same count, which stay whole on the slab but are arranged anew, and its energy is taken against the layer alone, as its own search arranged it, which needn't be the lowest way. What is added can squeeze the spectators into the rest of a small cell, which can cost more than on a wide face at this coverage. Only a metal atom that is added, bare or in a complex, may bond to spectators, and not if one of its ligands is their like. Any other bond to one counts as another species, and so as another step. Whether such a layer would form, or last at a process's temperature, isn't tested here.", "the_layer_alone_in_rev-vdW-DF2": {"copies_by_their_bonds": {"N to 1 Co and 1 Si": 4}}, "known_errors": ["Against 9 binding energies of H, O and small molecules on Ru, Rh and Ir, derived from measurements, the mean absolute error was 0.33 eV (29% of the mean size) in rev-vdW-DF2, 0.49 (43%) in r²SCAN+rVV10, 0.33 (29%) in optB88-vdW and 0.29 (25%) in RPBE. In rev-vdW-DF2, all of them were too strong. RPBE's error is mostly that of NH₃ and two alkanes, which it binds too weakly or not at all. In rev-vdW-DF2, 7 differences between them of over 0.2 eV (0.61 on average) were 25% off, and 100% had the right sign. So rev-vdW-DF2 missed our pass mark (0.2 eV and 25%, with differences under 50% off and 85% right in sign). Trends between faces are barely tested. No measured case had a halogen, a precursor or a large ligand, or was on Mo or a compound.", "In all 26 whole reactions that were checked against tabulated enthalpies (of metal halides, carbonyls and RuO₄), all four methods put the way from the gaseous precursor to the film too far uphill, by a mean 1.6 to 1.9 eV a molecule (47% to 57% of the mean size). Their spread doesn't show this error, and how it's shared among the steps is unknown.", "That check is of clean faces. Among spectators only two values were checked, water's binding among O on Ru and CO's barrier to burning among O on Rh (with 0.44 of a layer, against the measured 0.5), and the mean absolute error was 0.18 eV (20% of the mean size) in rev-vdW-DF2, 0.33 (37%) in r²SCAN+rVV10, 0.18 (21%) in optB88-vdW and 0.27 (30%) in RPBE. These are too few for a pass.", "A lower arrangement may exist. A fragment that is no step's reactant has seldom had such a start.", "Of 161 random states and tops on covered faces, a search twice as long from another seed found one lower by over 0.1 eV for 29 (18%), by 1.12 eV at most, and only a higher one for 25. It found one for 1 of the 2 that had none.", "In 14 random cases with no spin in the narrower cells, VASP's r²SCAN+rVV10 gave the saddles' heights over their two ends within 0.008 eV of this program's on average (1.0% of their mean size), and 0.04 eV at worst."], "search": "The learned potential PET-MAD relaxed 56 starts, and then 72 changes to the lowest. The starts brought the free molecule down onto the layer or into a hole in it, or took its poses from the clean face, so a lower form may lie behind a barrier. Another learned potential relaxed the lowest again. DFT relaxed 6 of the proposed structures. The given state is from one that was taken from the path of a step.", "reaction": "Co(acac)2(g) → Co(acac)2*", "its_energy_eV": {"covered": {"rev-vdW-DF2": -1.57, "r²SCAN+rVV10": -1.35, "optB88-vdW": -1.89, "RPBE": 1.2, "range": "3.09 eV, 206% of their mean size (0.54 eV without RPBE)", "signs": "differ, but only by RPBE's"}, "clean": {"rev-vdW-DF2": -1.98, "r²SCAN+rVV10": -2.17, "optB88-vdW": -1.99, "RPBE": 0.68}}, "rise_from_the_clean_face_eV": {"rev-vdW-DF2": 0.41, "r²SCAN+rVV10": 0.81, "optB88-vdW": 0.1, "RPBE": 0.52, "range": "0.71 eV, 154% of their mean size (0.71 eV without RPBE)", "signs": "agree"}, "entrance": "PET-MAD pressed the molecule through the layer onto the slab and lifted it off in several ways, and DFT relaxed only the highest point of the lowest one or two, with the height of its centre held and springs that keep its bonds from stretching far, which can raise it. A point whose layer then moved by over 0.8 Å is passed over, so the easiest way in may be lower. It lay 3.0 Å from the slab, and at -0.41 eV against the free molecule in rev-vdW-DF2. So no clear barrier over the gas was seen, but the potential may hide one further in. The layer moved by up to 0.3 Å in that relaxation, so a point further in may lie higher.", "in_rev-vdW-DF2": {"bonded": "Co to 1 Co and 2 Si; O to 1 Si", "bonded_on_the_clean_face": "Co to 1 Si; C to 1 Si (×2); O to 1 Co and 1 Si", "bonds_to_the_slab_Å": {"Co1–Si(s)": [2.45, 2.54], "Co1–Co(s)": [2.6], "O7–Si(s)": [1.83]}, "own_bonds_Å": {"C2–C6": 1.49, "Co1–O7": 2.02, "C6–O7": 1.34, "C6–C8": 1.37, "C8–C10": 1.43, "C10–C11": 1.51, "Co1–O15": 2.07, "C10–O15": 1.25, "C16–C20": 1.5, "Co1–O21": 1.88, "C20–O21": 1.29, "C20–C22": 1.4, "C22–C24": 1.4, "C24–C25": 1.51, "Co1–O29": 1.99, "C24–O29": 1.27}, "bader_charge_e": -0.68, "bader_charges_e": {"Co1": 0.78, "C2": 0.0, "C6": 0.59, "O7": -1.28, "C8": -0.03, "C10": 0.85, "C11": 0.01, "O15": -1.11, "C16": 0.02, "C20": 0.74, "O21": -1.08, "C22": -0.07, "C24": 0.77, "C25": 0.01, "O29": -1.12}, "work_function_eV": {"the_layer_alone": 3.52, "with_it": 3.06}, "to_the_nearest_spectators_Å": ["H19–H(l) 2.24", "H19–H(l) 2.27", "C24–H(l) 2.41"], "structure_Å": "Co1 0.00 0.00 1.70; C2 -4.11 -0.26 2.72; H3 -4.73 0.11 1.88; H4 -4.63 -0.05 3.66; H5 -4.02 -1.35 2.57; C6 -2.76 0.37 2.68; O7 -2.01 0.07 1.61; C8 -2.34 1.22 3.67; H9 -3.06 1.43 4.47; C10 -1.08 1.89 3.73; C11 -0.93 3.04 4.70; H12 0.12 3.14 5.00; H13 -1.57 2.91 5.59; H14 -1.24 3.97 4.20; O15 -0.09 1.59 3.02; C16 3.63 0.19 3.66; H17 4.03 -0.25 4.58; H18 3.63 1.29 3.76; H19 4.30 -0.05 2.82; C20 2.24 -0.28 3.36; O21 1.82 0.04 2.18; C22 1.53 -0.96 4.36; H23 2.05 -1.16 5.29; C24 0.21 -1.42 4.22; C25 -0.44 -2.22 5.33; H26 0.18 -2.24 6.24; H27 -1.42 -1.79 5.56; H28 -0.61 -3.25 4.99; O29 -0.51 -1.23 3.18; Co(s) -0.43 -0.01 -0.86; Si(s) 0.64 -1.73 0.08; Si(s) 0.65 1.77 0.00; Si(s) -2.59 -0.06 -0.13; H(l) 4.99 -1.80 1.61; H(l) 4.93 1.76 1.62; H(l) 0.80 -3.22 2.72"}, "notes": ["Each method takes the free molecule at its own lowest spin, with 1 unpaired electron in rev-vdW-DF2, but 3 in r²SCAN+rVV10. On the surface they all began from rev-vdW-DF2's spin, so one that favours another may bind it too weakly, by up to several tenths of an eV."], "run_times": ["a search for a fragment's layers with the learned potential PET-MAD (234 atoms): 5,157 s on 16 vCPUs (AMD EPYC).", "anneals by molecular dynamics, and relaxations with a learned potential, and not DFT (180 atoms): 103 s on one shared H100.", "relaxations with a learned potential, and not DFT, 2 runs (180 to 209 atoms): 1 to 4 s each on one shared H100.", "rev-vdW-DF2 relaxation of a slab in our DFT code, 10 runs (180 to 209 atoms): 101 to 1,927 s each on 16 vCPUs (AMD EPYC, Intel Xeon).", "rev-vdW-DF2 single point on a slab in our DFT code, with a search for lower electronic states, 4 runs (180 atoms): 55 to 1,088 s each on 16 vCPUs (AMD EPYC, Intel Xeon).", "a search for a fragment's poses with the learned potential PET-MAD (173 atoms): 4,195 s on 16 vCPUs (AMD EPYC).", "a search for a fragment's poses among spectators with the learned potential PET-MAD (209 atoms): 4,075 s on 16 vCPUs (Intel Xeon).", "r²SCAN+rVV10 single point on a slab in our DFT code, with a search for lower electronic states, 2 runs (180 atoms): 347 to 383 s each on 16 vCPUs (AMD EPYC).", "optB88-vdW single point on a slab in our DFT code, with a search for lower electronic states, 2 runs (180 atoms): 115 to 307 s each on 16 vCPUs (AMD EPYC, Intel Xeon).", "RPBE single point on a slab in our DFT code, with a search for lower electronic states, 2 runs (180 atoms): 76 to 82 s each on 16 vCPUs (AMD EPYC).", "rev-vdW-DF2 single point on a slab in our DFT code, with a search for lower electronic states, 3 runs (180 to 209 atoms): 477 to 1,155 s each on 32 vCPUs (AMD EPYC, Intel Xeon).", "rev-vdW-DF2 force constants of an adsorbate by finite differences in our DFT code, 5 runs (209 atoms): 876 to 3,174 s each on 16 vCPUs (AMD EPYC, Intel Xeon).", "r²SCAN+rVV10 single point on a slab in our DFT code, with a search for lower electronic states, 2 runs (209 atoms): 220 to 1,891 s each on 32 vCPUs (AMD EPYC).", "optB88-vdW single point on a slab in our DFT code, with a search for lower electronic states, 2 runs (209 atoms): 72 to 497 s each on 32 vCPUs (AMD EPYC).", "RPBE single point on a slab in our DFT code, with a search for lower electronic states, 2 runs (209 atoms): 73 to 551 s each on 32 vCPUs (AMD EPYC).", "rev-vdW-DF2 relaxation with a molecule's height held in our DFT code, with the learned potential PET-MAD choosing the steps, 2 runs (209 atoms): 1,063 to 1,699 s each on 16 vCPUs (AMD EPYC, Intel Xeon).", "a run of our DFT code that needed more memory (180 atoms): 298 s on 16 vCPUs (AMD EPYC)."]}